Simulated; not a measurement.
{"formula": "NaNbS6", "space_group": "Cc", "property": "band gap", "method": {"name": "HSE06, without phonons or spin–orbit coupling, but for the values that name the coupling", "program": "dft", "known_error": "In our tests on 150 semiconductors to which it gave 1 to 4 eV, HSE06 missed the measured gap by 0.3 eV on average, and was up to about 1 eV too narrow in ionic ones."}, "notes": ["HSE06's band edges were sought on its k-mesh, at points where the ground state's bands lie at or near their edges, and where its own levels pointed to a narrower gap. So a place that symmetry doesn't fix is usually taken from those bands, and is only rough.", "Coordinates of k are in the reciprocal axes of the conventional cell."], "structure": {"cell": {"a": 7.547, "b": 12.801, "c": 7.237, "beta": 97.36}, "sites": [["Na", "4a", 0, 0.1685, 0], ["Nb", "4a", 0.0086, 0.4862, 0.2526], ["S", "4a", 0.1035, 0.3618, 0.517], ["S", "4a", 0.1598, 0.3907, 0.0101], ["S", "4a", 0.2576, 0.0268, 0.4687], ["S", "4a", 0.3117, 0.1402, 0.2825], ["S", "4a", 0.3347, 0.4707, 0.1999], ["S", "4a", 0.401, 0.1943, 0.826]], "relaxed_in": "r²SCAN", "starting_structure": "a calculated one from the Materials Cloud three-dimensional crystals database, as copied in the data set Massive Atomic Diversity"}, "values": {"band_gap_eV": 2.5, "gap_type": "indirect", "valence_top_at": "near k = (0.49, 0.01, −0.01)", "conduction_bottom_at": "near k = (0.24, 0, 0.22)", "least_direct_gap_eV": 2.58, "least_direct_gap_at": "near k = (0.44, 0.05, 0.08)", "band_gap_with_spin_orbit_eV": 2.49}, "ground_state": {"method": "r²SCAN", "program": "dft", "energy_above_hull_meV_per_atom": 0, "band_gap_eV": 1.87, "magnetic_order": "none"}, "notes_on_the_results": {"notes": ["At their nearest, the two edges' k-points lie 0.28 Å⁻¹ apart.", "The gap with spin–orbit coupling is HSE06's, less the 0.01 eV that the coupling takes from the gap in r²SCAN on this structure."]}, "run_times": {"this_property": ["HSE06 single point with band energies (16 atoms, 30 k-points, bands at 8 k-points): 47 s on 16 vCPUs (AMD EPYC).", "r²SCAN+SOC single point with band energies (16 atoms, 30 k-points, with a search for the band edges over many further k-points): 56 s on 16 vCPUs (AMD EPYC).", "Together these used 27 vCPU-minutes.", "Of these, the runs added for a study of the band edges with spin–orbit coupling (methods run: r²SCAN+SOC) used 15 vCPU-minutes.", "A calculation may also rest on runs that weren't added for it."]}}